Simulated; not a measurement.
{"material": "amorphous Si₆₇Ca₃₃ oxynitride with 18% N", "nominal_atomic_percent": {"Ca": 13.03, "N": 10.89, "O": 49.62, "Si": 26.46}, "how_its_cells_were_made": "The learned potential PET-MAD-S 1.6 cooled 6 melts of about 101 atoms (starting temperature 3700 to 4100 K) at 82 to 91 K/ps, with its pressure corrected to DFT's, to 45% of their starting temperature, and then to 300 K in a few ps. VASP, in r²SCAN+rVV10 without spin, then relaxed each glass's atoms and volume at 0 K. Springs kept the hot anions from pairing. So fast a quench leaves more disorder than a real glass has, and the composition may really crystallise or unmix.", "cells": 6, "density": {"method": "The volume that VASP's r²SCAN+rVV10 gave after the learned potential's quench.", "known_error": "It was 4% from the measured density (root mean square) in 45 oxide glasses and dense films.", "g_per_cm3": 2.75}, "thermal_conductivity": {"method": "Calculated by the harmonic theory of Allen and Feldman, in r²SCAN+rVV10 without spin, by our plane-wave PAW DFT code. That relaxed each cell's atoms again at its volume, to 0.003 eV/Å, and found its force constants by perturbation theory, at 500 eV and Γ. They were interpolated to 4×4×4 wavevectors, with the long-ranged forces of the Born charges. A mode's diffusivity sums its couplings to the others by the heat flux, and we gave that sum's delta function a Gaussian's standard deviation of 1.3 to 1.4 meV, which is four spacings of the lower half of the modes. The modes have Bose–Einstein statistics, and the structure is frozen at every temperature. Anharmonicity, the long free paths of sound waves, any electrons' heat and a film's interfaces are left out.", "known_error": "It usually reads low, and it failed its check on films. For about 55 bulk oxide glasses at room temperature, it gave a median 0.8 of the measured value, and 0.65 to 1.1 for eight in ten. About a quarter of those were measured as diffusivities, which we multiplied by our own heat capacities. For 19 oxide and nitride films the median was 0.8 too, but that range was 0.5 to 1.6, and it predicted the changes between one laboratory's films no better than assuming none. In–Zn and In–Ga–Zn oxides read 0.45 to 0.75, and no oxide of Hf or Zr could be checked. Other temperatures are nearly unchecked, and the cold values can be much lower still, as Si₃N₄'s was at 100 K.", "numerical_tests": "In tests on three to fourteen oxide cells each, other k-points, a higher cutoff or HSE06 moved the value at 300 K by under 2%. Twice the atoms moved Al₂O₃'s by 2%, and SiO₂'s by −1 ± 8%. VASP's force constants, with our own sum, agreed within 3% in two cells.", "at_300_k_w_per_m_k": 0.877, "its_standard_error_over_the_cells": 0.01, "by_cell_at_300_k_w_per_m_k": {"1": 0.929, "2": 0.851, "3": 0.855, "4": 0.879, "5": 0.872, "6": 0.873}, "thermal_diffusivity_at_300_k_mm2_per_s": 0.442, "by_temperature_w_per_m_k": {"100 K": 0.448, "150 K": 0.62, "200 K": 0.735, "250 K": 0.817, "300 K": 0.877, "400 K": 0.957, "500 K": 1.01, "600 K": 1.04}}, "minimum_thermal_conductivity": {"method": "Cahill and Pohl's formula, for comparison, with the speeds of sound from Voigt's averages of VASP's r²SCAN+rVV10 elastic constants. For those a learned potential proposed how the ions follow a strain.", "known_error": "For about 75 oxides and nitrides, the value at 300 K was a median 1.0 times the measured one, and 0.7 to 1.6 for eight in ten. Such cells' Young's moduli average about a fifth under the measured ones, so the speeds are probably a tenth low.", "longitudinal_and_transverse_speeds_km_per_s": [6.38, 3.63], "at_300_k_w_per_m_k": 1.1, "at_high_temperature_w_per_m_k": 1.3}, "thermodynamics": {"method": "Our harmonic sums over the same r²SCAN+rVV10 modes of our DFT code, at constant volume.", "known_error": "They weren't checked against measurements. They leave out anharmonicity, expansion, the glass transition and the configurational entropy.", "heat_capacity_j_per_g_k": {"100 K": 0.269, "150 K": 0.42, "200 K": 0.542, "250 K": 0.641, "300 K": 0.722, "400 K": 0.841, "500 K": 0.919, "600 K": 0.971}, "vibrational_entropy_at_300_k_j_per_k_and_mole_of_atoms": 15.4, "zero_point_energy_mev_per_atom": 93.2}, "vibrations": {"method": "Our sums over the same harmonic r²SCAN+rVV10 modes and Allen–Feldman diffusivities of our DFT code, with the cells pooled. A participation ratio is 1 where all atoms share a mode's energy equally.", "known_error": "They weren't checked against measurements. In four cells of various glasses, VASP's wavenumbers agreed within about 5 cm⁻¹ (root mean square). So small a cell describes the lowest band poorly, and overstates a localised mode's participation ratio.", "columns": ["per cent of the modes", "their mean diffusivity in mm²/s", "per cent of the conductivity at 300 K", "their mean participation ratio at Γ", "per cent of the infrared intensity at Γ, by the Born charges of every cell"], "by_wavenumber_per_cm": {"0 to 100": [5.5, 0.869, 16.7, 0.32, 0.5], "100 to 200": [14.6, 0.627, 31.0, 0.36, 2.9], "200 to 300": [14.6, 0.466, 21.4, 0.42, 4.9], "300 to 400": [13.1, 0.352, 13.0, 0.46, 5.8], "400 to 500": [11.8, 0.326, 9.3, 0.44, 9.5], "500 to 600": [6.7, 0.223, 3.2, 0.34, 4.7], "600 to 700": [5.0, 0.175, 1.4, 0.27, 3.3], "700 to 800": [5.8, 0.173, 1.3, 0.25, 7.3], "800 to 900": [4.4, 0.105, 0.5, 0.15, 10.6], "900 to 1000": [7.3, 0.156, 0.9, 0.17, 24.9], "1000 to 1100": [7.3, 0.225, 1.0, 0.18, 17.4], "1100 to 1200": [3.3, 0.193, 0.3, 0.09, 6.7], "1200 to 1300": [0.5, 0.098, 0.0, 0.02, 1.4]}}, "dielectric_response": {"method": "Perturbation theory in r²SCAN+rVV10 by our DFT code, on a shifted 2×2×2 mesh, with the ions' part from the harmonic modes at Γ. One soft mode can dominate that part in a cell, so these are medians over every cell.", "known_error": "These weren't themselves checked against measurements. In 356 oxide cells both constants were a median 2% above those of a method in VASP, whose static constant erred by about 25% against measured oxides. That one was 1.6 to 1.8 times too high for five of nine films with much La or Zr, and only 0.4 to 0.6 of the four highest measured constants, those of Nb₂O₅, SrTa₂O₆, LaLuO₃ and a bismuth borate.", "electronic_dielectric_constant": 2.79, "static_dielectric_constant": 7.85, "mean_born_charges_e": {"Ca": 2.38, "N": -2.12, "O": -1.81, "Si": 3.1}}, "run_times": ["r²SCAN+rVV10 relaxation, perturbation theory with a field and Allen–Feldman sums in our DFT code, 6 runs (96 to 106 atoms): 402 to 536 s each on 16 vCPUs (AMD EPYC)."]}